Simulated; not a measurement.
{"formula": "ZnBeSe2", "space_group": "P3m1", "property": "refractive index and optical absorption", "method": {"name": "r²SCAN by independent particles, moved to HSE06's gap, without excitons, local fields, phonons or spin–orbit coupling", "program": "dft", "known_error": "In our tests on 54 crystals with direct gaps over 1.2 eV, it missed the refractive index measured below the gap by 3% on average, while Abbe numbers were about a quarter too high, and absorption near the edge was often only half the measured."}, "notes": ["The onsets share the error of HSE06's gap. In our tests on 150 semiconductors to which it gave 1 to 4 eV, HSE06 missed the measured gap by 0.3 eV on average, and was up to about 1 eV too narrow in ionic ones.", "The remaining notes are on the crystal's structure and ground state.", "The gap in r²SCAN is typically 20 to 30% too narrow, by our tests."], "caution": "Some of these results are doubtful; see the notes after them.", "values": {"refractive_index_at_long_wavelengths": 2.39, "electronic_permittivity": 5.74, "refractive_index_at_589_nm": 2.5, "refractive_index_at_589_nm_by_polarisation": {"across c": 2.48, "along c": 2.54}, "birefringence_at_long_wavelengths": 0.056, "birefringence_at_589_nm": 0.066, "abbe_number": 19, "onset_of_direct_absorption_at_1_per_μm_eV": 3.42, "onset_above_band_gap_eV": 0.06, "onset_of_direct_absorption_at_10_per_μm_eV": 4.68, "direct_absorption_at_589_nm_per_μm": 0, "efficiency_of_an_ideal_solar_cell_0.5_μm_thick_by_direct_absorption_percent": 1.5}, "structure": {"cell": {"a": 3.819, "c": 6.321}, "sites": [["Zn", "1a", 0, 0, 0], ["Be", "1b", "1/3", "2/3", 0.496], ["Se", "1a", 0, 0, 0.3854], ["Se", "1b", "1/3", "2/3", 0.8489]], "relaxed_in": "r²SCAN", "starting_structure": "a calculated one from the Alexandria database"}, "ground_state": {"method": "r²SCAN", "program": "dft", "energy_above_hull_meV_per_atom": 48, "magnetic_order": "none"}, "notes_on_the_results": {"notes": ["Every transition is moved up by 0.51 eV, which makes the least direct gap 3.37 eV, as in HSE06. That is also its band gap.", "The transition across r²SCAN's least direct gap, at Γ, is allowed: its Kane energy 2|p|²/m is 8.05 eV, as a mean over polarisations (12 across c and 0.00 along c). That is summed over the 2 transitions within about 0.03 eV of the lowest.", "Some polarisation reaches 1 per μm at 3.39 eV, and at 3.82 eV all of them do, a spread of 0.42 eV. By axis, it is first reached at 3.39 eV across c and 3.82 eV along c.", "Up to 10 eV, the mean ε₂, smoothed by 0.1 eV, has a peak of 13 at 6.9 eV.", "Spin–orbit coupling, which is left out, narrows the least direct gap by 0.15 eV, and may move the onsets by as much."]}, "run_times": {"this_property": ["HSE06 single point with band energies (4 atoms, 144 k-points, bands at 1 k-point): 9 s on 16 vCPUs (AMD EPYC).", "r²SCAN single point with independent-particle optics (4 atoms, 243 k-points, 40 bands, k·p interpolation between the k-points): 15 s on 4 vCPUs (AMD EPYC).", "r²SCAN single point with independent-particle optics (4 atoms, 243 k-points, 1 k-point for the optics, 9 empty bands): 7 s on 4 vCPUs (AMD EPYC).", "Together these used 3.9 vCPU-minutes."]}}